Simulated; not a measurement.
{"formula": "La2ScPt3Al4", "space_group": "P-4m2", "property": "electric field gradients and quadrupole couplings", "method": {"name": "r²SCAN", "program": "dft", "known_error": "These runs use's own PAW data, which differ from the ground state's."}, "notes": ["The gradients are for atoms at rest. Vzz is the tensor's principal value of largest size. A coupling is the size of eQVzz/h, for the isotope's tabulated quadrupole moment Q (Stone, IAEA, INDC(NDS)-0833, 2021). A site's number counts its element's sites in the structure's order.", "Spin–orbit coupling is left out, which can move the gradients at and beside Pt. In our tests it moved some heavy elements' by next to nothing, and Bi's in Bi₂Se₃ by over half.", "At La, Sc, Al1, Al2 and Al3, a coarser mesh of k-points may change the gradient by up to a quarter, or by 0.04 × 10²¹ V/m² where it is small."], "caution": "Some of these results are doubtful; see the notes after them.", "values": {"sites": {"La": {"Vzz_1e21_V_per_m2": 10.7, "asymmetry": 0.77, "isotope": "139La", "quadrupole_coupling_size_MHz": 53.2, "highest_NQR_line_MHz": 10.7}, "Sc": {"Vzz_1e21_V_per_m2": 0.54, "asymmetry": 0.0, "isotope": "45Sc", "quadrupole_coupling_size_MHz": 2.86, "highest_NQR_line_MHz": 0.613}, "Pt1": {"Vzz_1e21_V_per_m2": -5.72, "asymmetry": 0.0, "Vzz_axis": "along c"}, "Pt2": {"Vzz_1e21_V_per_m2": 2.14, "asymmetry": 0.93, "Vzz_axis": "along c (towards a neighbouring Al)"}, "Al1": {"Vzz_1e21_V_per_m2": -0.2, "asymmetry": 0.0, "isotope": "27Al", "quadrupole_coupling_size_MHz": 0.723, "highest_NQR_line_MHz": 0.217}, "Al2": {"Vzz_1e21_V_per_m2": -0.24, "asymmetry": 0.0, "isotope": "27Al", "quadrupole_coupling_size_MHz": 0.834, "highest_NQR_line_MHz": 0.25}, "Al3": {"Vzz_1e21_V_per_m2": 1.49, "asymmetry": 0.78, "isotope": "27Al", "quadrupole_coupling_size_MHz": 5.27, "highest_NQR_line_MHz": 1.45}}}, "structure": {"cell": {"a": 4.282, "c": 11.23}, "sites": [["La", "2g", 0, 0.5, 0.2632], ["Sc", "1a", 0, 0, 0], ["Pt", "1b", 0.5, 0.5, 0], ["Pt", "2g", 0, 0.5, 0.6231], ["Al", "1c", 0.5, 0.5, 0.5], ["Al", "1d", 0, 0, 0.5], ["Al", "2g", 0, 0.5, 0.8452]], "relaxed_in": "r²SCAN", "starting_structure": "a calculated one from the Alexandria database"}, "ground_state": {"method": "r²SCAN", "program": "dft", "energy_above_hull_meV_per_atom": 110, "magnetic_order": "none"}, "notes_on_the_results": {"notes": ["By Löwdin's projections in the DFT code, Pt1's d orbitals hold 8.98 electrons, and dxy + dx²−y² − (dxz + dyz)/2 − dz² is +0.03, with z along the axis of Vzz; Pt2's d orbitals hold 9.02 electrons, and dxy + dx²−y² − (dxz + dyz)/2 − dz² is +0.01, with z along the axis of Vzz. These counts move charge from anions to cations, so they compare only between sites with like neighbours, and to about 0.03 electron. A positive imbalance makes Vzz more positive, but uneven p orbitals, which aren't counted, often outweigh it.", "The gradient at Pt1 and Pt2 is what is left of large parts that cancel.", "We haven't compared a gradient at Pt1 and Pt2 with measurement, so the known error doesn't cover it.", "Where the asymmetry is near 1, Vzz's sign and axis say little."]}, "run_times": {"this_property": ["r²SCAN single point with electric field gradients (10 atoms, 1,960 k-points): 2.4 min on 4 vCPUs (Intel Xeon).", "r²SCAN single point with electric field gradients on a coarser k-mesh as a check (10 atoms, 968 k-points): 50 s on 4 vCPUs (Intel Xeon).", "r²SCAN single point (10 atoms, 384 k-points): 31 s on 4 vCPUs (AMD EPYC).", "Together these used 15 vCPU-minutes."]}}